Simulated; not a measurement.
{"formula": "Na3BaSr2Sb2As", "space_group": "Amm2", "property": "band gap", "method": {"name": "HSE06, without phonons or spin–orbit coupling, but for the values that name the coupling", "program": "dft", "known_error": "In our tests on 150 semiconductors to which it gave 1 to 4 eV, HSE06 missed the measured gap by 0.3 eV on average, and was up to about 1 eV too narrow in ionic ones."}, "notes": ["The change that spin–orbit coupling makes to the gap is from HSE06 made self-consistent with it.", "In our tests on 16 gaps under 4 eV, HSE06 with the coupling was 0.2 eV narrower than measured on average, and it can be 1 eV narrower in an ionic crystal."], "structure": {"cell": {"a": 4.828, "b": 14.314, "c": 8.109}, "sites": [["Na", "2a", 0, 0, 0], ["Na", "4d", 0, 0.1173, 0.3503], ["Ba", "2b", 0.5, 0, 0.6416], ["Sr", "4e", 0.5, 0.2006, 0.0358], ["Sb", "4d", 0, 0.1715, 0.7377], ["As", "2b", 0.5, 0, 0.2261]], "relaxed_in": "r²SCAN+rVV10", "starting_structure": "a calculated one from the Open Quantum Materials Database"}, "values": {"band_gap_eV": 1.58, "gap_type": "direct", "valence_top_at": "Γ", "conduction_bottom_at": "Γ", "least_direct_gap_eV": 1.58, "band_gap_with_spin_orbit_eV": 1.48, "least_direct_gap_with_spin_orbit_eV": 1.48}, "ground_state": {"method": "r²SCAN+rVV10", "program": "dft", "energy_above_hull_meV_per_atom": 16, "band_gap_eV": 1.4, "band_gap_with_spin_orbit_eV": 1.32, "magnetic_order": "none"}, "run_times": {"this_property": ["HSE06 single point with band energies (9 atoms, 48 k-points, bands at 4 k-points): 26 s on 16 vCPUs (Intel Xeon).", "HSE06 single point (9 atoms, 12 k-points): 11 s on 16 vCPUs (Intel Xeon).", "HSE06+SOC single point (9 atoms, 12 k-points): 36 s on 16 vCPUs (Intel Xeon).", "Together these used 19 vCPU-minutes."]}}